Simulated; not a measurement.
{"formula": "DyFeC2", "space_group": "Amm2", "property": "altermagnetism and spin splitting", "method": {"name": "r²SCAN", "program": "our DFT code", "known_error": "Its classing of a given order agreed with a second analysis for all 137 antiferromagnets in our tests, so it is as sure as the calculated order and structure."}, "notes": ["The class leaves out the moments of the 4f electrons that are held in the core, and so holds only while those have no order of their own.", "The remaining notes are on the crystal's structure and ground state.", "Dy is calculated as trivalent, with its 4f electrons held in the core, so their moment and levels are left out. Its PAW file is pslibrary's, regenerated with an added f projector that was set by agreement with VASP.", "r²SCAN puts the magnetic metals Cr, Fe and Co too low in energy beside many of their compounds, so one that has been made can seem unstable, most of all where that element is among its competing phases.", "r²SCAN can give a metal moments that are too large, or that the real one lacks, and can choose the wrong order."], "caution": "The crystal's structure or ground state is in some doubt; see the notes after the results.", "structure": {"cell": {"a": 3.71, "b": 4.517, "c": 5.89}, "sites": [["Dy", "2a", 0, 0, 0], ["Fe", "2b", 0.5, 0, 0.406], ["C", "4e", 0.5, 0.1562, 0.7165]], "relaxed_in": "r²SCAN", "starting_structure": "a calculated one from the Materials Project"}, "values": {"is_altermagnet_without_4f_moments": false, "largest_spin_moment_within_a_sphere_without_4f_moments_μB": 1.77}, "ground_state": {"method": "r²SCAN", "program": "our DFT code", "energy_above_hull_meV_per_atom": 20, "magnetic_order_without_4f_moments": "antiferromagnetic"}, "notes_on_the_results": {"notes": ["In the calculated order, spins are opposed in 2/3 of the Fe–Fe pairs at 3.71 Å and in all at 4.52 Å. The real crystal's pattern can be another.", "It isn't an altermagnet, since a translation takes one spin's atoms to the other's, which makes the two spins' bands the same at every k-point. None of the orders that were searched is one.", "The remaining notes are on the crystal's structure and ground state.", "In its magnetic order, a distortion strains the crystal by up to 1.0% and shifts atoms by up to 0.02 Å, which is averaged out in the structure that is given."]}}